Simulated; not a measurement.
{"formula": "Hf4PdC2", "space_group": "Cmcm", "property": "optical response and colour of a metal", "method": {"name": "r²SCAN", "program": "dft", "known_error": "In our tests on 21 metals, its reflectance near 633 nm missed the measured one by 4 percentage points in the median, but by 19 to 28 in copper, TiN and AuAl₂, and in an earlier test by 38 in VN."}, "notes": ["The spectrum is that of independent particles, without local fields or spin–orbit coupling. The free electrons' damping isn't calculated, but taken as 0.1 eV. The transitions between bands are smeared by 0.1 eV, and their lifetimes, which would smooth peaks and dips, are left out.", "A reflectance is a flat surface's at normal incidence, and the colour is that of its mirror reflection in daylight. They and ε are means over polarisations. The film is free-standing and has that mean ε, and the sunlight is AM1.5G. The sphere is far smaller than the wavelength, and a value for a range is a mean over photon energy.", "The lowest plasmon is taken as the first energy at which ε₁ rises through zero with an ε₂ under 2, or under 5 if that zero is sharp. The strongest peak of energy loss can lie far higher. Over 8 eV ε₁ often grazes zero, so the plasmon can be many eV wide, and another zero could have counted. Its energy hasn't been tested against measurement."], "values": {"unscreened_plasma_energy_of_free_electrons_eV": 3.36, "least_unscreened_plasma_energy_over_polarisations_eV": 1.84, "polarisation_of_plasmon_and_onset": "along a", "lowest_plasmon_eV": 16.43, "interband_onset_eV": null, "reflectance_percent": {"450 nm": 39, "550 nm": 43, "633 nm": 49, "650 nm": 51}, "permittivity_at_633_nm": {"ε1": -1.1, "ε2": 12}, "interband_ε2": {"0.5 eV": 44, "0.75 eV": 40, "1 eV": 31, "1.25 eV": 27, "1.5 eV": 21, "2 eV": 12, "3 eV": 8.8, "5 eV": 8.5}, "plasmonic_quality_−ε1/ε2_at_633_nm": 0.08, "colour_CIELAB": {"L*": 72, "a*": 4, "b*": 5, "C*": 6}, "sunlight_absorbed_by_an_opaque_piece_percent": 47, "daylight_through_a_10_nm_film_percent": 37, "width_of_hyperbolic_range_eV": 0.0, "absorption_of_a_small_sphere_in_water_um2_per_um3": {"400 to 700 nm": 19, "700 to 1350 nm": 5.9}, "mean_interband_ε2_from_800_to_2500_nm": 32}, "structure": {"cell": {"a": 3.326, "b": 11.166, "c": 11.884}, "sites": [["Hf", "4a", 0, 0, 0], ["Hf", "4c", 0, 0.4274, 0.25], ["Hf", "8f", 0, 0.2651, 0.6077], ["Pd", "4c", 0, 0.1104, 0.25], ["C", "8f", 0, 0.3642, 0.0586]], "relaxed_in": "r²SCAN", "starting_structure": "a calculated one from the Alexandria database"}, "ground_state": {"method": "r²SCAN", "program": "dft", "energy_above_hull_meV_per_atom": 38, "magnetic_order": "none"}, "notes_on_the_results": {"notes": ["The free electrons' plasma energy is 3.36 eV (4.9 along a, 2.6 along b and 1.8 along c). The plasmon is given for light polarised along a, where the crystal conducts best. That polarisation's ε₁ first rises through zero at 2.38 eV, but with an ε₂ of 8.2 that is too damped to count as a plasmon. The lowest zero that is sharp, or has little loss, is the plasmon at 16.43 eV.", "For light polarised along a, the ε₂ of the transitions between bands is already over 1 at 0.3 eV, the lowest energy that is looked at, so no onset is given. A clear window, in which it stays under 1 just above the plasmon, is looked for only where the plasmon lies under 5 eV.", "At 633 nm, by axis, ε is −5.6 + 11i along a, −0.78 + 12i along b and 3.2 + 14i along c. Depending on the polarisation, it reflects 57% along a, 47% along b and 44% along c, a contrast of 13 points.", "The absorption of a small sphere of it in water has no strong, clear peak between 0.5 and 5 eV, but rises to 40 μm² per μm³ by 5 eV. The sphere's plasmon needs ε₁ near −3.5 and a small ε₂.", "From 0.3 eV, the lowest energy that is looked at, to 2.37 eV, ε₁ is negative for one polarisation and positive for another, and that is the widest of several such stretches. But to count as hyperbolic it has to be larger in size than ε₂ in both, and no such range is 0.05 eV wide. Within that stretch it comes nearest at 1.08 eV, where ε is −18 + 27i along a, −3.3 + 40i along b and 14 + 23i along c."]}, "run_times": {"this_property": ["r²SCAN single point with independent-particle optics (14 atoms, 324 k-points, 249 bands, k·p interpolation between the k-points): 5.5 min on 4 vCPUs (Intel Xeon)."]}}